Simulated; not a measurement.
{"formula": "LaAuSb2", "space_group": "P4/nmm", "property": "the elastic constants, and the bulk, shear and Young's moduli", "method": {"name": "small strains, starting from the crystal as relaxed in revPBE", "program": "our DFT code", "run_in": "revPBE", "as_run": ["The strained cells have a Gaussian smearing of 0.1 eV, on a k-mesh whose supercell is about 100 Å across.", "Our DFT code strained the relaxed crystal, in revPBE."], "in_general": "The cell is strained slightly along each independent direction, its atoms are relaxed, and the elastic constants are read from the stresses, in the ground state's own method and magnetic order. The moduli are Hill's means for a dense polycrystal at 0 K. They say how a perfect crystal gives at first, and nothing of when it yields or breaks. Our DFT code, VASP or ABINIT gives the forces and stresses, and our own scripts fit the constants to them. Outside our DFT code they also relax the atoms, and they correct VASP's stress for its cutoff."}, "notes": ["Our DFT code strained the relaxed crystal, in revPBE."], "values": {"bulk_modulus_in_GPa": 62, "shear_modulus_in_GPa": 28, "Young's_modulus_in_GPa": 72}, "structure": {"origin_choice": 2, "cell": {"a": 4.507, "c": 10.69}, "sites": [["La", "2c", 0.25, 0.25, 0.2528], ["Au", "2a", 0.75, 0.25, 0], ["Sb", "2b", 0.75, 0.25, 0.5], ["Sb", "2c", 0.25, 0.25, 0.8286]], "relaxed_in": "revPBE", "starting_structure": "a measured one from the Crystallography Open Database"}, "notes_on_the_results": {"notes": ["Elastic constants in GPa (atoms relaxed under strains of about 2%, x along a and y in the plane of a and b): C₁₁ = 105, C₁₂ = 43.4, C₁₃ = 47.1, C₃₃ = 75.4, C₄₄ = 27.0, C₆₆ = 39.7.", "A polycrystal, by Hill's mean: bulk modulus 61.5 GPa, shear modulus 27.6 GPa, Young's modulus 72.0 GPa, Poisson's ratio 0.30.", "The strained cells have a Gaussian smearing of 0.1 eV, on a k-mesh whose supercell is about 100 Å across. A Gaussian smearing of 0.1 eV, as here, can hide a softness that comes from flat bands at the Fermi level, and this calculation tests neither that width nor its k-mesh."]}, "run_times": {"this_calculation": ["Our DFT code, revPBE relaxation in a fixed cell for the elastic constants, 4 runs (8 atoms, 5,290 k-points): from 8.0 min (4 steps) to 17 min (6 steps) on 16 vCPUs (Intel Xeon), summing to 46 min."]}}